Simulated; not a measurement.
{"formula": "Zr2Rh", "space_group": "Cmcm", "property": "Bader charges", "method": {"name": "r²SCAN, with Bader's analysis of the density", "program": "our DFT code", "known_error": "In our tests on over 100 crystals, our DFT code's and VASP's mean charges of an element differed by 0.01 e in the median, and by about 0.3 e at most, in perchlorates, where our DFT code's match a calculation with all the electrons."}, "notes": ["Sites are numbered by element in the order of the structure's list, and are given only where an element's atoms differ by 0.05 e or more.", "A Bader charge is not an oxidation state: in a salt it's usually smaller, and in an alloy it also counts how the atoms share the space.", "Our own script averages the atoms' charges, and gives any maximum of the density on a bond between two like atoms of a non-metal or metalloid to those atoms.", "Electrons between the atoms, as in an electride, count as an atom's unless the density has a maximum there."], "caution": "The crystal's structure or ground state is in some doubt; see the notes after the results.", "structure": {"cell": {"a": 3.439, "b": 14.195, "c": 4.712}, "sites": [["Zr", "4c", 0, 0.0766, 0.25], ["Zr", "4c", 0, 0.7616, 0.25], ["Rh", "4c", 0, 0.4212, 0.25]], "relaxed_in": "r²SCAN", "starting_structure": "a calculated one from the Alexandria database"}, "values": {"mean_charges_e": {"Zr": 0.91, "Rh": -1.82}, "charges_of_unlike_sites_e": {"Zr1": 1.24, "Zr2": 0.58}, "mean_basin_volumes_Å3": {"Zr": 16.8, "Rh": 24.0}}, "ground_state": {"method": "r²SCAN", "program": "our DFT code", "energy_above_hull_meV_per_atom": 45, "magnetic_order": "ferromagnetic", "kind_of_order_is_decided_in_this_method": false}, "notes_on_the_results": {"notes": ["The remaining notes are on the crystal's structure and ground state.", "The crystal lies 45 meV per atom above another structure of this formula, one built by analogy with a form of Ti₂Rh, in space group I4/mmm.", "Another structure of this formula, a measured one (COD 1524522) in space group I4/mcm, lies 38 meV per atom below the crystal.", "The magnetic order is undecided, since the lowest states are too close to rank with confidence. DFT often gives a metal weak moments that the real one lacks, so this one's may not be real."]}, "run_times": {"this_property": ["Our DFT code, r²SCAN single point with Bader charges (6 atoms, 864 k-points, spin-polarised): 41 s on 16 vCPUs (Intel Xeon)."]}}